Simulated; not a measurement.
{"formula": "VMo2Si6", "space_group": "C222", "property": "magnetic ground state among collinear orders", "method": {"name": "r²SCAN", "program": "dft", "known_error": "On metals of V to Ni other than oxides and halides in our tests, it told rightly whether a magnet has a net moment or is an antiferromagnet in 82 of 96, made strong magnets' net moments 14% too large on average, and gave moments to 13 of 22 that have no magnetic order. Its competing phases and elements may have used any of our builds. Put on one zero, their energies agreed within 0.13 meV per atom in nine of ten, but about one magnetic run in fifty ended in another state."}, "notes": ["The moments are spins alone, and a site's is that within a sphere whose radius is about 0.4 of its atom's shortest bond.", "Plain r²SCAN's moments in the antiferromagnetic metals that we tested were about right where the measured ones are large, but 1 to 2 μB too high where those are about 2 μB or less. Plain r²SCAN also gives moments, small or large, to many metals that have no magnetic order."], "values": {"magnetic_order": "antiferromagnetic", "kind_of_order_is_decided_in_this_method": false, "net_moment_μB_per_formula_unit": 0.0, "site_moments_μB": {"V": [0.2, -0.2], "Mo": [0.05, -0.05, 0.0]}}, "structure": {"cell": {"a": 4.579, "b": 7.955, "c": 6.448}, "sites": [["V", "2a", 0, 0, 0], ["Mo", "4k", 0.25, 0.25, 0.6662], ["Si", "4g", 0, 0.3389, 0], ["Si", "8l", 0.2473, 0.4194, 0.3286]], "relaxed_in": "r²SCAN", "starting_structure": "a calculated one from the Alexandria database"}, "ground_state": {"method": "r²SCAN", "program": "dft", "energy_above_hull_meV_per_atom": 20}, "notes_on_the_results": {"notes": ["The magnetic order is undecided, since the lowest states are too close to rank with confidence. The values are for one of them. Spins are opposed in 2/3 of the V–V pairs at 4.59 Å and in all at 6.45 Å. The spins form alternating (111) layers, 3.4 Å apart. Only some starts reach its moments, and DFT often gives such a metal moments that the real one lacks, so this one's may not be real.", "This is the lowest state found from eight collinear starts. With the full k-points, and relaxed only where that promised a gain, this state lies 1.3 meV per V below the state without moments. Relaxing this order promised next to no gain, so its structure is the one to which the parallel start relaxed."]}}